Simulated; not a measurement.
{"formula": "CsLaTiS4", "space_group": "P2_1/m", "property": "band gap", "method": {"name": "HSE06, without phonons or spin–orbit coupling, but for the values that name the coupling", "program": "dft", "known_error": "In our tests on 150 semiconductors to which it gave 1 to 4 eV, HSE06 missed the measured gap by 0.3 eV on average, and was up to about 1 eV too narrow in ionic ones."}, "notes": ["HSE06's band edges were sought on its k-mesh, at points where the ground state's bands lie at or near their edges, and where its own levels pointed to a narrower gap. So a place that symmetry doesn't fix is usually taken from those bands, and is only rough.", "Coordinates of k are in the reciprocal axes of the conventional cell."], "values": {"band_gap_eV": 3.21, "gap_type": "indirect", "valence_top_at": "near k = (0.32, 0, 0.27)", "conduction_bottom_at": "zone-boundary point k = (0.5, 0, 0)", "least_direct_gap_eV": 3.26, "least_direct_gap_at": "near k = (0.29, 0, 0.07)", "band_gap_with_spin_orbit_eV": 3.21}, "structure": {"cell": {"a": 6.813, "b": 6.76, "c": 9.457, "beta": 108.88}, "sites": [["Cs", "2e", 0.2232, 0.25, 0.4372], ["La", "2e", 0.2716, 0.25, 0.9521], ["Ti", "2e", 0.7121, 0.25, 0.8255], ["S", "2e", 0.915, 0.25, 0.0637], ["S", "2e", 0.9146, 0.25, 0.6803], ["S", "4f", 0.5107, 0.0058, 0.2064]], "relaxed_in": "r²SCAN+rVV10", "starting_structure": "a calculated one from the Alexandria database"}, "ground_state": {"method": "r²SCAN+rVV10", "program": "dft", "energy_above_hull_meV_per_atom": 9, "band_gap_eV": 2.55, "magnetic_order": "none"}, "notes_on_the_results": {"notes": ["At their nearest, the two edges' k-points lie 0.21 Å⁻¹ apart.", "Spin–orbit coupling doesn't change the gap in r²SCAN on this structure, and so is taken not to change HSE06's."]}, "run_times": {"this_property": ["HSE06 single point with band energies (14 atoms, 24 k-points, bands at 8 k-points): 9 s on 16 vCPUs (AMD EPYC).", "r²SCAN single point, 2 runs (14 atoms): 20 s (24 k-points) and 34 s (96 k-points) on 4 vCPUs (Intel Xeon).", "r²SCAN single point with band energies, 2 runs (14 atoms, 24 k-points): 7 s (bands at 86 k-points) and 13 s (bands at 53 k-points) on 16 vCPUs.", "r²SCAN single point with band energies (14 atoms, 24 k-points, bands at 20 k-points): 23 s on 4 vCPUs (Intel Xeon).", "r²SCAN+SOC single point with band energies (14 atoms, 24 k-points, with a search for the band edges over many further k-points): 28 s on 16 vCPUs (Intel Xeon).", "Together these used 20 vCPU-minutes.", "Of these, the runs added for a study of the band edges with spin–orbit coupling (methods run: r²SCAN, r²SCAN+SOC) used 18 vCPU-minutes.", "A calculation may also rest on runs that weren't added for it."]}}